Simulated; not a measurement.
{"formula": "Bi2GaSe4Cl", "space_group": "C2/m", "property": "refractive index and optical absorption", "method": {"name": "r²SCAN+rVV10 by independent particles, moved to HSE06's gap, without excitons, local fields, phonons or spin–orbit coupling", "program": "dft", "known_error": "In our tests on 54 crystals with direct gaps over 1.2 eV, it missed the refractive index measured below the gap by 3% on average, while Abbe numbers were about a quarter too high, and absorption near the edge was often only half the measured."}, "notes": ["If p, d or f levels of Bi form a band edge, spin–orbit coupling mixes them, which can brighten a weak or forbidden transition, though not one that parity forbids, and can shrink the spread between polarisations.", "The onsets share the error of HSE06's gap. In our tests on 56 compounds of Tl, Pb or Bi, HSE06 without spin–orbit coupling missed the measured gap by 0.5 eV on average, and was usually too wide.", "Coordinates of k are in the reciprocal axes of the conventional cell.", "The remaining notes are on the crystal's structure and ground state.", "Without spin–orbit coupling, the gap in r²SCAN+rVV10 of a compound of Pb, Bi or Po can be far wider than the real one, as it is in PbTe and Bi₂Te₃.", "With spin–orbit coupling a gap in r²SCAN+rVV10 is usually too narrow, so it needn't be nearer the real one than the gap without."], "caution": "Some of these results are doubtful; see the notes after them.", "structure": {"cell": {"a": 12.611, "b": 3.962, "c": 9.126, "beta": 118.12}, "sites": [["Bi", "4i", 0.1993, 0, 0.7368], ["Ga", "2a", 0, 0, 0], ["Se", "4i", 0.1588, 0, 0.3019], ["Se", "4i", 0.3851, 0, 0.0618], ["Cl", "2d", 0, 0.5, 0.5]], "relaxed_in": "r²SCAN+rVV10", "starting_structure": "a calculated one from the Open Quantum Materials Database"}, "values": {"refractive_index_at_long_wavelengths": 3.35, "electronic_permittivity": 11.2, "refractive_index_at_589_nm": 4.09, "refractive_index_at_589_nm_by_polarisation": {"nearly perpendicular to the ab plane": 3.73, "at 4° from a": 4.25, "along b": 4.27}, "birefringence_at_long_wavelengths": 0.296, "birefringence_at_589_nm": 0.532, "abbe_number": null, "onset_of_direct_absorption_at_1_per_μm_eV": 1.87, "onset_above_band_gap_eV": 0.36, "onset_of_direct_absorption_at_10_per_μm_eV": 2.36, "direct_absorption_at_589_nm_per_μm": 2.0, "efficiency_of_an_ideal_solar_cell_0.5_μm_thick_by_direct_absorption_percent": 21.3}, "ground_state": {"method": "r²SCAN+rVV10", "program": "dft", "energy_above_hull_meV_per_atom": 49, "magnetic_order": "none"}, "notes_on_the_results": {"notes": ["Every transition is moved up by 0.34 eV, which makes the least direct gap 1.60 eV, as in HSE06. The band gap in HSE06 is 1.51 eV, and without phonons nothing is absorbed between the two.", "The transition across r²SCAN+rVV10's least direct gap, at a point near k = (0.35, 0, −0.31), is weak: its Kane energy 2|p|²/m is 0.29 eV, as a mean over polarisations. The first transition at that point whose mean Kane energy is 1 eV or more lies 1.71 eV higher.", "Some polarisation reaches 1 per μm at 1.69 eV, and at 2.17 eV all of them do, a spread of 0.48 eV. The first polarisation lies at 3° from a and the last at 58° from c, 63° apart.", "Up to 9 eV, the mean ε₂, smoothed by 0.1 eV, has peaks of 23 at 4.1 eV and 4.5 at 7.5 eV.", "Light of 589 nm lies above the direct gap, so the index there is the real part of a complex one, which we haven't tested and which can change fast with the wavelength. The mean index rises by 0.6548 from 656 to 486 nm, for an Abbe number of 4.7, which doesn't count, since the crystal absorbs at or near those wavelengths.", "Sunlight (AM1.5G) offers 28.6 mA/cm² above the band gap of 1.51 eV, of which a film 500 nm thick on a mirror, with no reflection at its front, absorbs 19.2 by direct transitions. With only the radiative loss of a perfect absorber with that gap, a film's efficiency would be 21.3%.", "Spin–orbit coupling, which is left out, narrows the least direct gap by 0.20 eV, and may move the onsets by as much. The absorption at 589 nm could then be much stronger."]}, "run_times": {"this_property": ["HSE06 single point with band energies (8 atoms, 108 k-points, bands at 12 k-points): 18 s on 16 vCPUs (AMD EPYC).", "r²SCAN+rVV10 single point with independent-particle optics (8 atoms, 108 k-points, 95 bands, k·p interpolation between the k-points): 24 s on 4 vCPUs (AMD EPYC).", "r²SCAN+rVV10 single point with independent-particle optics (8 atoms, 108 k-points, 1 k-point for the optics, 13 empty bands): 14 s on 4 vCPUs (AMD EPYC).", "Together these used 7.3 vCPU-minutes."]}}